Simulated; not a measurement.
{"formula": "Ba3Hf2O7", "space_group": "I4/mmm", "property": "point defect", "of": {"defect": "Ba vacancy", "site": ["Ba", "4e", 0, 0, 0.1861]}, "method": {"name": "r²SCAN supercell at one k-point, searched from several starting structures in PBEsol, corrected for its size, and set against HSE06's band edges", "program": "VASP 6.6.1, with our DFT code for the band edges and the permittivity, and pydefect 0.10.1 for the correction", "known_error": "This sort of defect wasn't checked systematically, but donors' levels deeper than 0.1 eV were 0.4 eV from measured ones on average, and anion vacancies' 0.6 eV, and localised holes were up to 0.8 eV too deep; formation energies were 0.5 eV off for Schottky and Frenkel pairs, nearly all in halides, and a like calculation of neutral oxygen vacancies was 0.8 eV off."}, "notes": ["At a charge of 0 or above, the vacancy's holes can bond the anions around it in many ways. So further starting structures brought those anions together, or moved one towards the empty site. The most promising new structures, if any, were also relaxed in r²SCAN, and count where it finds them clearly lower. A still lower one isn't ruled out.", "The remaining notes are on the crystal's structure and ground state.", "The gap in r²SCAN is typically 20 to 30% too narrow, by our tests."], "caution": "Some of these results are doubtful; see the notes after them.", "structure": {"cell": {"a": 4.174, "c": 21.815}, "sites": [["Ba", "2a", 0, 0, 0], ["Ba", "4e", 0, 0, 0.1861], ["Hf", "4e", 0, 0, 0.4032], ["O", "2b", 0, 0, 0.5], ["O", "4e", 0, 0, 0.3078], ["O", "8g", 0, 0.5, 0.0958]], "relaxed_in": "r²SCAN", "starting_structure": "a calculated one from the Materials Project"}, "values": {"host_band_gap_eV": 5.19, "stable_charges": null, "transition_levels": [{"charges": "0/-1", "above_valence_band_eV": null, "below_conduction_band_eV": null}, {"charges": "-1/-2", "above_valence_band_eV": 1.05, "below_conduction_band_eV": 4.14, "kind": "hole localised at the defect"}], "formation_energy_with_fermi_level_at_valence_band_top_eV": {"+2": 4.19, "0": null, "-1": 4.73, "-2": 5.77}, "formation_energy_with_fermi_level_in_mid_gap_eV": 0.58, "growth_for_these_energies": {"favours_the_defect": "most", "chemical_potentials_from_elements_at_0_K_eV": {"Ba": -4.6}, "in_equilibrium_with": ["O₂ gas at 1000 K and 1 bar", "solid Ba₄Hf₃O₁₀ from the Materials Project"]}, "opposite_growth": {"chemical_potentials_from_elements_at_0_K_eV": {"Ba": 0.0}, "in_equilibrium_with": ["elemental Ba"], "adds_to_formation_energy_eV": 4.6}, "unpaired_electrons": {"-1": 1, "-2": 0}, "capture_of_a_carrier": {"charge_before": -1, "captures": "electron", "zero_phonon_line_eV": 4.14, "relaxation_energy_eV": 1.25, "mean_phonon_energy_meV": 46, "huang_rhys_factor": 27.5, "classical_barrier_to_nonradiative_capture_eV": 1.66, "emission_peak_if_radiative_eV": 2.89, "emission_width_at_300_K_eV": 0.67}}, "ground_state": {"method": "r²SCAN", "program": "our DFT code", "energy_above_hull_meV_per_atom": 0, "magnetic_order": "none"}, "notes_on_the_results": {"notes": ["Charges from +2 to −2 were calculated, in a supercell of 108 atoms whose images lie 12.5 Å apart. There, at one mean-value k-point, away from Γ, VASP relaxed 28 defect structures with PBEsol, and then, with r²SCAN, the best at each charge that the defect held. A relaxation stops, often at its first step in the second functional, once it is predicted to gain under 4 meV more in the first or 8 meV in the second, and that gain is counted. One that runs out of steps may have up to 50 meV left. The size correction (after Kumagai and Oba) uses a static permittivity of 22 to 34 by axis. Of two sites it is on the one that is lowest at a charge of −2, by 0.57 eV in PBEsol. Its other charges were started only there, and on another site its levels may differ.", "Aligned by the mean electrostatic potential, HSE06's valence-band top lies 0.71 eV below r²SCAN's, and its conduction-band bottom 0.33 eV above r²SCAN's, whose gap is 4.14 eV with the supercell's settings. These values leave out spin–orbit coupling, which narrows the ground state's gap by 0.04 eV. Unless it is said below, a deep level stays put while those edges move, so its depth changes by that edge's shift.", "At the level (−1/−2) the hole is localised on a single O (one with 4 Ba and 1 Hf neighbours). Its energy is taken from the orbital that it empties, in the distorted cell with that orbital filled, since r²SCAN would spread it out, and moves with the valence-band top from r²SCAN to HSE06.", "At a charge of −2, its 9 nearest O (at first 2.66 to 2.95 Å away) move about 0.15 Å outwards. At a charge of +2, one O atom nearby moves 1.7 Å towards the site, and then has 2 O at 1.48 Å, while one other O atom moves 1.1 Å towards the site. At a charge of −1 the defect has the localised hole. 74% of its orbital is on one O, with 14% on another O nearby. The first O's bond to Hf, of 2.00 Å, lengthens by 0.16 Å, and its 4 bonds to Ba, of 2.86 Å, change by between −0.04 and +0.27 Å. The O moves 0.23 Å relative to those neighbours.", "At a charge of 0 it or the atoms near it can rearrange, but the best such structure that was found misses being stable by 0.18 eV where it comes nearest: one O atom nearby moves 1.3 Å towards the site, and then has 1 O at 1.52 Å.", "At a charge of −1 the defect can capture an electron from the conduction-band bottom, which frees 4.14 eV. The atoms then move, by 3.7 amu^½ Å in mass-weighted distance, and give 1.25 eV to phonons, so the emission peaks at 2.89 eV. Of that relaxation, 0.32 eV is the correction for the cell's size, mostly for the ions' polarisation beyond it. The motion and its forces are only those within the cell. By the forces that set off that motion, the phonons' mean energy is 46 meV, and so the Huang–Rhys factor is 27. That makes the band 0.56 eV wide at half its height in the cold, and 0.67 eV at 300 K. The two states' parabolas cross 1.7 eV up, which is the classical barrier to capture without light. Any error in HSE06's gap passes into these energies. Stiff modes rule the phonons' mean energy, so the Huang–Rhys factor is a lower bound. In our tests in GaN, this method's emission peaks were 0.15 to 0.9 eV too low.", "These further numbers aren't settled. By r²SCAN's own states, at +2, 0 and −2, without the trapped one, (+2/0) lies 0.27 eV above the valence-band top, and (0/−2) lies 0.52 eV above the valence-band top. With a calculated band mass of 0.51 free-electron masses, a hydrogen-like model would bind the electron at a charge of +1 by roughly 0.032 eV.", "By this method a hole also traps itself in the perfect crystal, by 0.48 eV, so no more than the rest of its depth binds it to the defect. Whether a charge more positive than 0 is stable isn't known, since that turns on an energy that this method can't give.", "These numbers aren't settled, and are only for information. The charges that came out stable are +2, −1 and −2. With the Fermi level at the valence-band top, the formation energy came out at 4.70 eV or less at a charge of 0. A bound isn't a run's energy, but that of the next charge with a weakly bound carrier added. Counted from the valence-band top, the runs put the level (+2/−1) at 0.18 eV.", "O₂ is taken as no richer than at 1000 K and 1 bar, and all else is at 0 K. With the Fermi level less than 2.30 eV below the conduction-band bottom its energy is below zero, so it would form until it had pushed the Fermi level back.", "Only the nearest neighbours are listed, so longer bonds may be left out. HSE06 often makes so wide a gap too narrow, by a few tenths of an eV or, in the widest, by over 2 eV, so levels may lie further from one edge or both than is given, and one just inside the true gap may be missed. The edges' error also passes into the formation energies of charged states, and of those with a shallow or localised carrier."]}, "run_times": {"this_property": ["Our DFT code, r²SCAN single point (12 atoms, 64 k-points): 14 s on 4 vCPUs (AMD EPYC 7R43).", "Our DFT code, HSE06 single point with band energies (12 atoms, 25 k-points, bands at 5 k-points): 24 s on 16 vCPUs (AMD EPYC).", "Our DFT code, r²SCAN single point with band energies (12 atoms, 147 k-points, bands at 4 k-points): 14 s on 4 vCPUs (Intel Xeon Platinum 8488C).", "Our DFT code, r²SCAN DFPT Γ-point phonons, permittivity and Born charges with their ground state (12 atoms, 64 k-points, further k-points of its own for the field's response): 27 s on 16 vCPUs (Intel Xeon).", "pydefect, finite-size charge corrections, 31 runs: 2 to 8 s each on 4 vCPUs, summing to 1.7 min.", "Its runs, timed or not, include those on the perfect crystal, and any on an element, but not those behind its hull of competing phases."]}}